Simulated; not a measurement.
{"formula": "BaCuP", "space_group": "P6_3/mmc", "property": "electric field gradients and quadrupole couplings", "method": {"name": "r²SCAN", "program": "dft", "known_error": "In our tests on 74 crystals, 83 quadrupole couplings of various elements lay typically 10% from the measured ones, and within 25% four times in five, though small ones can be far off."}, "notes": ["The gradients are for atoms at rest. Vzz is the tensor's principal value of largest size. A coupling is the size of eQVzz/h, for the isotope's tabulated quadrupole moment Q (Stone, IAEA, INDC(NDS)-0833, 2021)."], "caution": "Some of these results are doubtful; see the notes after them.", "values": {"sites": {"Ba": {"Vzz_1e21_V_per_m2": -10.1, "asymmetry": 0.0, "isotope": "137Ba", "quadrupole_coupling_size_MHz": 57.7, "highest_NQR_line_MHz": 28.8}, "Cu": {"Vzz_1e21_V_per_m2": 12.5, "asymmetry": 0.0, "Vzz_axis": "along c", "isotope": "63Cu", "quadrupole_coupling_size_MHz": 66.5, "highest_NQR_line_MHz": 33.2}, "P": {"Vzz_1e21_V_per_m2": -2.96, "asymmetry": 0.0}}}, "structure": {"cell": {"a": 4.189, "c": 9.21}, "sites": [["Ba", "2a", 0, 0, 0], ["Cu", "2c", "1/3", "2/3", 0.25], ["P", "2d", "1/3", "2/3", 0.75]], "relaxed_in": "r²SCAN", "starting_structure": "a calculated one from the Materials Project"}, "ground_state": {"method": "r²SCAN", "program": "dft", "energy_above_hull_meV_per_atom": 0, "magnetic_order": "none"}, "notes_on_the_results": {"notes": ["By Löwdin's projections, Cu's d orbitals hold 9.74 electrons, and dxy + dx²−y² − (dxz + dyz)/2 − dz² is −0.01, with z along the axis of Vzz. These counts move charge from anions to cations, so they compare only between sites with like neighbours, and to about 0.03 electron. A positive imbalance makes Vzz more positive, but uneven p orbitals, which aren't counted, often outweigh it.", "At Ba and P, a coarser mesh of k-points may change the gradient by up to a quarter, or by 0.04 × 10²¹ V/m² where it is small.", "The remaining notes are on the crystal's structure and ground state.", "Learned potentials relaxed some other structures of this formula and put them higher, and DFT didn't calculate them, so one may still be lower."]}, "run_times": {"this_property": ["r²SCAN single point with electric field gradients (6 atoms, 3,600 k-points): 14 s on 16 vCPUs (AMD EPYC).", "r²SCAN single point with electric field gradients (6 atoms, 1,575 k-points): 16 s on 4 vCPUs (Intel Xeon).", "r²SCAN single point (6 atoms, 864 k-points): 7 s on 4 vCPUs (AMD EPYC).", "Together these used 5.3 vCPU-minutes."]}}